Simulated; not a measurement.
{"formula": "KAg2SbS4", "space_group": "I-42m", "property": "relaxed structure and ground state", "method": {"name": "revPBE", "program": "dft", "in_general": "The crystal is relaxed with density functional theory in a plane-wave PAW code, using revPBE, a GGA functional, with spin. DFT starts from a learned potential's guess (PET-MAD or PET-OMat) where that lies near the starting structure, and from the starting structure too where the guess goes far. A few collinear magnetic orders are tried wherever a moment survives, and the relaxation keeps the starting symmetry unless such an order lowers it. All this is at 0 K, for perfectly ordered crystals, without zero-point energy, spin–orbit coupling, a Hubbard U or long-range dispersion forces."}, "values": {"volume_Å3_per_atom": 28.0, "density_g_per_cm3": 3.74, "formation_energy_eV_per_atom": -0.364, "band_gap_eV": 0.67, "least_direct_gap_eV": 1.14, "magnetic_order": "none"}, "structure": {"cell": {"a": 6.836, "c": 9.586}, "sites": [["K", "2a", 0, 0, 0], ["Ag", "4d", 0, 0.5, 0.25], ["Sb", "2b", 0, 0, 0.5], ["S", "8i", 0.1997, 0.1997, 0.3527]], "relaxed_in": "revPBE", "starting_structure": "a measured one from the Crystallography Open Database", "before_relaxation": {"space_group": "I-42m", "cell": {"a": 6.886, "c": 8.438}, "sites": [["K", "2a", 0, 0, 0], ["Ag", "4d", 0, 0.5, 0.25], ["Sb", "2b", 0, 0, 0.5], ["S", "8i", 0.199, 0.199, 0.342]]}}, "measured": ["Measured at an unlisted temperature: a = 6.886 Å and c = 8.438 Å (Schimek et al., Journal of Solid State Chemistry, 1996; COD 1509659). The relaxed volume is 12.0% larger. In the measured cell, the relaxed fractional coordinates put every atom within 0.10 Å of its measured place."], "notes_on_the_results": {"notes": ["Relaxed KAg₂SbS₄: space group I-42m, 8 atoms in the primitive cell, 28.00 Å³ per atom, 3.74 g/cm³", "Neighbours: K has 8 S (4 at 3.23 and 4 at 3.89 Å) [distorted KS₈ triangular dodecahedron]. Ag has 4 S at 2.65 Å [AgS₄, with angles of 98 and 136°]. Sb has 4 S at 2.39 Å [SbS₄ tetrahedron]. S has 1 Sb at 2.39 Å, 2 Ag at 2.65 Å and 2 K at 3.23 and 3.89 Å.", "Formation energy: −0.364 eV per atom, from bcc K (space group Im-3m), fcc Ag (space group Fm-3m), rhombohedral Sb (space group R-3m) and orthorhombic S₈ (space group Fddd).", "Magnetism: no moments survive from a start with parallel spins.", "Band gap (revPBE): 0.67 eV, indirect, from the zone-boundary point k = (0.5, 0, 0.5) to Γ. The least direct gap is 1.14 eV, at Γ. Here k is in the reciprocal axes of the conventional cell."]}, "run_times": {"this_calculation": ["revPBE single point, 3 runs (8 atoms): from 11 s (75 k-points, spin-polarised) to 21 s (192 k-points) on 4 vCPUs (Intel Xeon), summing to 45 s.", "revPBE relaxation, 2 runs (8 atoms): 17 s (75 k-points, 2 steps) and 18 s (5×5×5 k-mesh, 7 steps) on 4 vCPUs (Intel Xeon).", "revPBE single point with band energies, 2 runs (8 atoms, 5×5×5 k-mesh): 8 s (bands at 59 k-points) and 8 s (bands at 8 k-points) on 4 vCPUs.", "Together these used 6.4 vCPU-minutes."]}}